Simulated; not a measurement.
{"formula": "SrVO3Cl", "space_group": "Pnma", "property": "spin–orbit splittings at the band edges", "method": {"name": "r²SCAN with spin–orbit coupling", "program": "dft", "known_error": "In our tests on 11 semiconductors with no atom heavier than tellurium, r²SCAN's split-off energies were typically 5% under the measured ones (in Carrier and Wei, arXiv:cond-mat/0403409), while its gaps are usually too narrow, and its spin splittings have had only one test against measurement (Sakano et al., arXiv:1205.3005)."}, "notes": ["The bands, and so the gap, were made self-consistent with spin–orbit coupling, with no atom moved.", "The crystal has an inversion, which with time reversal keeps every level twofold, so no band's spins are split.", "The remaining notes are on the crystal's structure and ground state.", "In our tests on thirteen oxides of pentavalent V, the gap in r²SCAN was from 13% narrower than the measured one to 30% wider, and more often wider."], "structure": {"cell": {"a": 10.11, "b": 5.254, "c": 6.965}, "sites": [["Sr", "4c", 0.1921, 0.25, 0.0967], ["V", "4c", 0.0416, 0.25, 0.5544], ["O", "4c", 0.1409, 0.25, 0.7346], ["O", "8d", 0.0996, 0.5075, 0.4047], ["Cl", "4c", 0.393, 0.25, 0.4321]], "relaxed_in": "r²SCAN", "starting_structure": "a calculated one from the Materials Project"}, "values": {"r²SCAN_gap_without_the_coupling_eV": 2.32, "r²SCAN_gap_with_the_coupling_eV": 2.32, "valence_top_at": "Γ", "conduction_bottom_at": "Γ", "valence_spin_splitting_meV": 0, "valence_spin_splitting_coefficient_α_eV_Å": 0, "conduction_spin_splitting_meV": 0, "conduction_spin_splitting_coefficient_α_eV_Å": 0}, "ground_state": {"method": "r²SCAN", "program": "dft", "energy_above_hull_meV_per_atom": 0, "magnetic_order": "none"}, "notes_on_the_results": {"notes": ["Without the coupling, neither edge is a threefold level that lies clear of the other bands, so no split-off energy is given."]}, "run_times": {"this_property": ["r²SCAN+SOC single point with band energies (24 atoms, 36 k-points, with a search for the band edges over many further k-points): 26 s on 16 vCPUs (AMD EPYC)."]}}